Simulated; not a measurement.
{"formula": "Rb2KAg3Bi2", "space_group": "R-3m", "property": "refractive index and optical absorption", "method": {"name": "r²SCAN with spin–orbit coupling, by independent particles, with the shift that would give HSE06's gap without the coupling, and without excitons, local fields or phonons", "program": "dft", "known_error": "In our tests it missed 15 measured gaps of compounds of Tl, Pb or Bi by 0.4 eV on average, mostly too low, and eight refractive indices were 4% too high."}, "notes": ["Each transition is smeared by 0.1 eV, which limits how well an onset is placed.", "The remaining notes are on the crystal's structure and ground state.", "The gap in r²SCAN+rVV10 is typically 20 to 30% too narrow, by our tests.", "With spin–orbit coupling a gap in r²SCAN+rVV10 is usually too narrow, so it needn't be nearer the real one than the gap without."], "values": {"refractive_index_at_long_wavelengths": 3.02, "electronic_permittivity": 9.12, "refractive_index_at_589_nm": 4.45, "refractive_index_at_589_nm_by_polarisation": {"across c": 4.2, "along c": 4.9}, "birefringence_at_long_wavelengths": 0.14, "birefringence_at_589_nm": 0.696, "abbe_number": null, "onset_of_direct_absorption_at_1_per_μm_eV": 1.52, "onset_above_band_gap_eV": 0.23, "onset_of_direct_absorption_at_10_per_μm_eV": 1.97, "direct_absorption_at_589_nm_per_μm": 20, "efficiency_of_an_ideal_solar_cell_0.5_μm_thick_by_direct_absorption_percent": 25.3}, "structure": {"cell": {"a": 6.319, "c": 23.05}, "sites": [["Rb", "6c", 0, 0, 0.4162], ["K", "3a", 0, 0, 0], ["Ag", "9d", 0.5, 0, 0.5], ["Bi", "6c", 0, 0, 0.2587]], "relaxed_in": "r²SCAN+rVV10", "starting_structure": "a calculated one from the Open Quantum Materials Database"}, "ground_state": {"method": "r²SCAN+rVV10", "program": "dft", "energy_above_hull_meV_per_atom": 29, "magnetic_order": "none"}, "notes_on_the_results": {"notes": ["Every transition is moved up by 0.26 eV, which without the coupling would make the least direct gap 1.79 eV, as in HSE06. The coupling narrows r²SCAN's least direct gap by 0.29 eV, to 1.24 eV, which the shift makes 1.50 eV. It narrows r²SCAN's band gap by 0.24 eV, and the same change turns the 1.54 eV in HSE06 into 1.30 eV.", "Some polarisation reaches 1 per μm at 1.50 eV, and at 1.85 eV all of them do, a spread of 0.35 eV. By axis, it is first reached at 1.50 eV across c and 1.85 eV along c.", "Up to 9 eV, the mean ε₂, smoothed by 0.1 eV, has a peak of 17 at 2.6 eV.", "Light of 589 nm lies above the direct gap, so the index there is the real part of a complex one, which we haven't tested and which can change fast with the wavelength. The mean index doesn't rise from 656 nm to 486, where it is 4.08 and 3.80, so it has no Abbe number.", "Sunlight (AM1.5G) offers 35.9 mA/cm² above the band gap of 1.30 eV, of which a film 500 nm thick on a mirror, with no reflection at its front, absorbs 27.7 by direct transitions. With only the radiative loss of a perfect absorber with that gap, a film's efficiency would be 25.3%.", "Without the coupling, by the same functional and shift, absorption would reach 1 per μm at 1.79 eV, which is 0.25 eV above its band gap of 1.54 eV; the spread between polarisations would be 0.26 eV; at 589 nm the absorption would be 7.2 per μm and the index 4.31; a film's efficiency would be 22.1%."]}, "run_times": {"this_property": ["r²SCAN single point, 2 runs (8 atoms): 8 s (49 k-points) and 26 s (196 k-points) on 4 vCPUs (Intel Xeon).", "r²SCAN single point with band energies, 2 runs (8 atoms, 49 k-points): 11 s (bands at 30 k-points) and 30 s (bands at 49 k-points) on 4 vCPUs (Intel Xeon).", "HSE06 single point with band energies (8 atoms, 108 k-points, bands at 4 k-points): 58 s on 16 vCPUs (Intel Xeon).", "r²SCAN+SOC single point with band energies (8 atoms, 49 k-points, with a search for the band edges over many further k-points): 11 s on 16 vCPUs (Intel Xeon).", "r²SCAN+SOC single point with independent-particle optics (8 atoms, 108 k-points, 6,912-point k-mesh for the optics, 208 bands): 20 min on 16 vCPUs (Intel Xeon).", "r²SCAN single point with independent-particle optics (8 atoms, 108 k-points, 6,912-point k-mesh for the optics, 104 bands): 94 s on 16 vCPUs (Intel Xeon).", "r²SCAN single point with independent-particle optics (8 atoms, 108 k-points, 104 bands, k·p interpolation between the k-points): 79 s on 4 vCPUs (Intel Xeon).", "Together these used 6.1 vCPU-hours."]}}